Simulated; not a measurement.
{"formula": "Ba2MgAu4Zn3", "space_group": "P-4m2", "property": "relaxed structure and formation energy", "method": {"name": "r²SCAN", "program": "dft", "known_error": "On alloys and other crystals with few anions or none in our tests, it missed measured formation enthalpies by 0.05 eV per atom and volumes by 1.5% on average. Its competing phases and elements may have used any of our builds. Put on one zero, their energies agreed within 0.13 meV per atom in nine of ten, but about one magnetic run in fifty ended in another state."}, "notes": ["A learned potential took the relaxation's first steps, and DFT finished it. No distortion of lower symmetry was looked for, except any that an order of spins or orbitals brings, so the crystal may be unstable against one.", "The values with spin–orbit coupling rest on a further run, with no atom moved. All the others leave it out.", "The hull is built from a list of measured and predicted phases of these elements, in the same method. Most of those were relaxed by a learned potential and then loosely by DFT, which in a few left the potential's cell as it was.", "In our tests the cohesive energies of 22 transition metals missed by 0.4 eV per atom on average, and a compound carries its elements' errors in proportion.", "The states at the Fermi level are averaged over about 0.1 eV.", "A label such as Au1 counts that element's sites, in the structure's order.", "The formation energy is relative to bcc Ba, hcp Mg, fcc Au and hcp Zn.", "Our list of phases has no other structure of this formula, so none was compared."], "values": {"formation_energy_eV_per_atom": -0.558, "energy_above_hull_meV_per_atom": 33, "cohesive_energy_eV_per_atom": 2.95, "band_gap_eV": 0.0, "states_at_fermi_level_per_eV_per_atom": 0.44, "unenhanced_sommerfeld_coefficient_mJ_per_K2_per_mol_of_atoms": 1.05, "density_g_per_cm3": 9.15, "volume_Å3_per_atom": 23.28, "magnetic_order": "none", "formation_energy_with_spin_orbit_eV_per_atom": -0.565, "band_gap_with_spin_orbit_eV": 0.0, "states_at_fermi_level_with_spin_orbit_per_eV_per_atom": 0.4, "dimensions_of_bonding": 3, "is_polar": false, "nearest_neighbours_Å": {"Au–Zn": 2.65, "Mg–Au": 2.73, "Ba–Au": 3.43}, "neighbours": {"Ba": "8 Au (4 at 3.43 and 4 at 3.60 Å), 7 Zn (4 at 3.56, 2 at 3.63 and 1 at 3.72 Å) and 2 Mg at 3.63 Å", "Mg": "4 Au at 2.73 Å, 4 Zn at 3.32 Å and 4 Ba at 3.63 Å", "Au1 and Au2": "4 Zn at 2.65 Å, 4 Au at 3.32 Å and 4 Ba at 3.43 Å", "Au3": "3 Zn (1 at 2.65 and 2 at 2.73 Å), 2 Mg at 2.73 Å and 4 Ba at 3.60 Å", "Zn1": "4 Au at 2.73 Å, 4 Mg at 3.32 Å and 4 Ba at 3.63 Å [distorted cuboctahedron]", "Zn2": "5 Au at 2.65 Å and 5 Ba (4 at 3.56 and 1 at 3.72 Å)"}, "lowest_mixture_of_other_formulas": [{"formula": "BaMgAu2Zn2", "space_group": "P-3m1", "share_of_atoms": 0.6, "formation_energy_eV_per_atom": -0.549, "structure_is_from": "Alexandria"}, {"formula": "BaAu2Zn3", "space_group": "Cmcm", "share_of_atoms": 0.2, "formation_energy_eV_per_atom": -0.493, "structure_is_from": "our own calculations"}, {"formula": "BaAu2", "space_group": "P6/mmm", "share_of_atoms": 0.2, "formation_energy_eV_per_atom": -0.816, "structure_is_from": "the Materials Project"}], "energy_above_that_mixture_meV_per_atom": 33}, "structure": {"cell": {"a": 4.701, "c": 10.532}, "sites": [["Ba", "2g", 0, 0.5, 0.263], ["Mg", "1a", 0, 0, 0], ["Au", "1c", 0.5, 0.5, 0.5], ["Au", "1d", 0, 0, 0.5], ["Au", "2g", 0, 0.5, 0.868], ["Zn", "1b", 0.5, 0.5, 0], ["Zn", "2g", 0, 0.5, 0.6159]], "relaxed_in": "r²SCAN", "before_relaxation": {"source": "a calculated one from the Alexandria database", "space_group": "P-4m2", "cell": {"a": 4.768, "c": 10.607}, "sites": [["Ba", "2g", 0, 0.5, 0.2634], ["Mg", "1a", 0, 0, 0], ["Au", "1c", 0.5, 0.5, 0.5], ["Au", "1d", 0, 0, 0.5], ["Au", "2g", 0, 0.5, 0.8687], ["Zn", "1b", 0.5, 0.5, 0], ["Zn", "2g", 0, 0.5, 0.6166]]}}, "notes_on_the_results": {"notes": ["No lower state came from starting with parallel spins."]}, "run_times": {"relaxation_and_ground_state": ["The learned potential PET-MAD, first guess at the structure, which DFT may not use (10 atoms): 9 s on 4 vCPUs (AMD EPYC).", "r²SCAN single point, 5 runs (10 atoms): from 14 s (144 k-points, light settings) to 32 s (384 k-points) on 4 vCPUs, summing to 2.0 min.", "r²SCAN relaxation (10 atoms, 192 k-points, 6 steps): 22 s on 16 vCPUs (Intel Xeon).", "r²SCAN single point with band energies (10 atoms, 196 k-points, bands at 121 k-points): 35 s on 16 vCPUs (Intel Xeon).", "r²SCAN single point with density of states (10 atoms, 72 k-points, 576-point k-mesh for the density of states): 31 s on 4 vCPUs (Intel Xeon).", "r²SCAN+SOC single point with density of states (10 atoms, 72 k-points, 576-point k-mesh for the density of states): 31 s on 16 vCPUs (Intel Xeon).", "Together these used 34 vCPU-minutes."]}}